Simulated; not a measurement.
{"formula": "CrRhPt", "space_group": "C2/m", "property": "Bader charges", "method": {"name": "r²SCAN, with Bader's analysis of the density", "program": "our DFT code", "known_error": "In our tests on over 100 crystals, our DFT code's and VASP's mean charges of an element differed by 0.01 e in the median, and by about 0.3 e at most, in perchlorates, where our DFT code's match a calculation with all the electrons."}, "notes": ["A Bader charge is not an oxidation state: in a salt it's usually smaller, and in an alloy it also counts how the atoms share the space.", "Our own script averages the atoms' charges, and gives any maximum of the density on a bond between two like atoms of a non-metal or metalloid to those atoms.", "Electrons between the atoms, as in an electride, count as an atom's unless the density has a maximum there.", "The values leave out spin–orbit coupling.", "The remaining notes are on the crystal's structure and ground state.", "r²SCAN puts the magnetic metals Cr, Fe and Co too low in energy beside many of their compounds, so one that has been made can seem unstable, most of all where that element is among its competing phases.", "r²SCAN can give a metal moments that are too large, or that the real one lacks, and can choose the wrong order.", "r²SCAN's large moments on Cr made several metals' volumes over 5% too large in our tests."], "caution": "The crystal's structure or ground state is in some doubt; see the notes after the results.", "values": {"mean_charges_e": {"Cr": 0.97, "Rh": -0.34, "Pt": -0.63}, "mean_basin_volumes_Å3": {"Cr": 9.6, "Rh": 15.2, "Pt": 17.1}}, "structure": {"cell": {"a": 11.694, "b": 2.713, "c": 5.431, "beta": 103.44}, "sites": [["Cr", "4i", 0.0005, 0, 0.2589], ["Rh", "4i", 0.3395, 0, 0.4204], ["Pt", "4i", 0.341, 0, 0.9191]], "relaxed_in": "r²SCAN", "starting_structure": "a calculated one from the Alexandria database"}, "ground_state": {"method": "r²SCAN", "program": "our DFT code", "energy_above_hull_meV_per_atom": 33, "magnetic_order": "antiferromagnetic"}, "notes_on_the_results": {"notes": ["The remaining notes are on the crystal's structure and ground state.", "Another structure of this formula, one from our own calculations in space group Cmcm, lies 14 meV per atom below the crystal."]}, "run_times": {"this_property": ["Our DFT code, r²SCAN single point with Bader charges (12 atoms, 486 k-points, spin-polarised): 70 s on 16 vCPUs (AMD EPYC)."]}}